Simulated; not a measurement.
{"formula": "In4AsP3", "space_group": "P-43m", "property": "a dopant's or impurity's charge states, levels and formation energy", "of": {"defect": "I on P's site"}, "series": ["Guests on P's site in In4AsP3 (P-43m)", "I on P's site in different crystals"], "results": {"r²SCAN+rVV10": {"method": {"name": "r²SCAN+rVV10 supercell at one k-point, searched from several starting structures in PBEsol, corrected for its size, and set against HSE06's band edges, with the energies of the states that are stable or nearly so from a larger supercell of 96 atoms at four k-points", "program": "VASP 6.6.1 for the supercells and the alignment of the band edges, and our DFT code for the host's permittivities, gap in HSE06 and competing phases, with our own scripts for the search, the relaxations and the size correction", "known_error": "As it's run here, against 16 measured levels of s and p elements on a site (12 in Si or Ge), this method was 0.09 eV off on average, or 7% of the gap (34% at worst), where guessing mid-gap is 31% off. That passed our mark. It gave no value for 2 more. The tests of the method as it's run here weren't blind: the calculation, and our rules for which values count, were refined after results on those cases had been seen, though nothing was fitted to them. Formation energies were checked only for 8 interstitial 3d metals in Si, and were 0.43 eV (16%) from measured ones on average, and mostly too low.", "formation_energies": "They are VASP's, all lowered by 0.02 eV, which is our DFT code's difference from it on single points at a charge of +2, each with its own elements. That is because VASP's PAW files here are lighter."}, "values": {"host_band_gap_in_HSE06_eV": 1.15, "stable_charges": [2, 1, 0], "further_charges_may_be_stable": true, "transition_levels": [{"charges": "+2/+1", "rests_on": "a hydrogen-like model with r²SCAN's band mass", "above_valence_band_eV": 1.12, "below_conduction_band_eV": 0.03, "kind": "shallow donor"}, {"charges": "+1/0", "rests_on": "a hydrogen-like model with r²SCAN's band mass", "above_valence_band_eV": 1.14, "below_conduction_band_eV": 0.01, "kind": "shallow donor"}], "formation_energy_with_fermi_level_at_valence_band_top_eV": {"+2": -0.28, "+1": 0.84, "0": 1.98}, "formation_energy_with_fermi_level_in_mid_gap_eV": 0.87, "growth_for_these_energies": {"favours_the_defect": "most", "chemical_potentials_from_elements_at_0_K_eV": {"I": -1.06, "P": -0.7}, "in_equilibrium_with": ["I₂ gas at 1000 K and 1 bar", "elemental In", "solid InP from the Materials Project"]}}, "bader_charges": {"method": "Bader's partition of r²SCAN+rVV10's density in our DFT code, on VASP's structures and spins, in units of e. They are usually much smaller than formal charges.", "by_the_cell's_charge": {"+2": {"guest": -0.47, "atom_that_it_replaces": -0.96, "nearest_neighbours": [{"element": "In", "count": 4, "mean_charge": 0.94, "in_the_perfect_crystal": 0.93}]}}}, "second_code": {"method": "Our DFT code repeated the stable states in r²SCAN+rVV10 as single points on VASP's structures and spins, with its own PAW files and its own energies of the elements. It then searched each for a lower electronic state, with the spin free and the atoms held. The structures, the band edges, any change in a larger supercell and any hydrogen-like estimate are taken from the first calculation, so those aren't checked.", "formation_energy_from_the_elements_in_mid_gap": {"VASP_eV": 0.54, "dft_eV": 0.52, "difference_as_percent": -3.9}, "search_by_charge": {"+2": "It found no state more than 0.05 eV lower."}}}, "HSE06": {"method": {"name": "HSE06 supercell at one k-point, with the atoms relaxed from where r²SCAN+rVV10 left them after a search in PBEsol, and corrected for its size, with r²SCAN+rVV10's changes of energy in a larger supercell of 96 atoms at four k-points", "program": "Our DFT code, after the semilocal runs in VASP 6.6.1, with our own scripts for the search, the relaxations and the size correction", "known_error": "As it's run here, against 18 measured levels of s and p elements on a site (13 in Si or Ge), this method was 0.08 eV off on average, or 9% of the gap (36% at worst), and mostly too high, where guessing mid-gap is 32% off. That passed our mark. The tests of the method as it's run here weren't blind: the calculation, and our rules for which values count, were refined after results on those cases had been seen, though nothing was fitted to them."}, "values": {"host_band_gap_eV": 1.15, "stable_charges": [2, 1, 0], "further_charges_may_be_stable": true, "transition_levels": [{"charges": "+2/+1", "rests_on": "a hydrogen-like model with r²SCAN's band mass", "above_valence_band_eV": 1.12, "below_conduction_band_eV": 0.03, "kind": "shallow donor"}, {"charges": "+1/0", "rests_on": "a hydrogen-like model with r²SCAN's band mass", "above_valence_band_eV": 1.15, "below_conduction_band_eV": 0.0, "kind": "shallow donor"}]}}, "DD-RSH-CAM": {"method": {"name": "DD-RSH-CAM supercell at one k-point, with the atoms relaxed from where r²SCAN+rVV10 left them after a search in PBEsol, and corrected for its size, with r²SCAN+rVV10's changes of energy in a larger supercell of 96 atoms at four k-points", "program": "Our DFT code, after the semilocal runs in VASP 6.6.1, with our own scripts for the search, the relaxations and the size correction", "known_error": "As it's run here, against 16 measured levels of s and p elements on a site (13 in Si or Ge), this method was 0.10 eV off on average, or 10% of the gap (42% at worst), and mostly too high, where guessing mid-gap is 31% off. That passed our mark. It gave no value for 2 more. The tests of the method as it's run here weren't blind: the calculation, and our rules for which values count, were refined after results on those cases had been seen, though nothing was fitted to them."}, "values": {"host_band_gap_eV": 1.18, "stable_charges": [2, 1, 0], "further_charges_may_be_stable": true, "transition_levels": [{"charges": "+2/+1", "rests_on": "a hydrogen-like model with r²SCAN's band mass", "above_valence_band_eV": 1.15, "below_conduction_band_eV": 0.03, "kind": "shallow donor"}, {"charges": "+1/0", "rests_on": "a hydrogen-like model with r²SCAN's band mass", "above_valence_band_eV": 1.18, "below_conduction_band_eV": 0.0, "kind": "shallow donor"}]}}}, "agreement": "The functionals r²SCAN+rVV10, HSE06 and DD-RSH-CAM agree that this defect can turn positive (a donor level), and that it is stable at a charge of +2, +1 and 0. A level counts here however deep it is, and needn't dope the crystal. Further charges may be stable in each. Of the levels that can be compared, (+1/0) differs most: r²SCAN+rVV10, HSE06 and DD-RSH-CAM make it shallow by the same hydrogen-like model, and differ by 1% of the gap. These results aren't independent: the hybrids start from r²SCAN+rVV10's structures and spins, or from each other's, and try no other charge, and r²SCAN+rVV10 takes HSE06's band edges.", "formation_energy_from_the_elements_in_mid_gap": {"about": "The guest comes from its element at 0 K, and any atom that it replaces returns to its own, so no compound limits their chemical potentials. The Fermi level is in the middle of HSE06's gap, and each method has its own lowest charge there. The elements have r²SCAN's structures and magnetic orders in each method, but for weak moments and moves worth under 0.05 eV, and any change that r²SCAN found in a larger supercell is added in each. Unless it's noted otherwise, the r²SCAN and rev-vdW-DF2 values are VASP's, shifted by our DFT code's difference from it on single points in r²SCAN. The HSE06 value comes from the same code and supercells as its levels, with no dispersion forces. The rev-vdW-DF2 value comes from single points in VASP on r²SCAN's structures and spins, at each charge within 0.5 eV of the lowest in r²SCAN. HSE06's and rev-vdW-DF2's formation energies haven't been checked against measurements.", "r²SCAN+rVV10": {"program": "VASP, shifted towards our DFT code", "charge": 2, "energy_eV": 0.52}, "HSE06": {"program": "our DFT code", "charge": 2, "energy_eV": 0.52, "by_charge_with_fermi_level_at_valence_band_top_eV": {"+2": -0.62}}, "rev-vdW-DF2": {"program": "VASP, shifted towards our DFT code", "charge": 2, "energy_eV": 0.63}, "agreement": {"on_the_sign": "they agree", "spread_eV": 0.11, "spread_as_percent_of_the_mean_size": 20}}, "explaining_quantities": {"about": "These are for the first supercell, and the charges that came out stable, except those whose energy is only an estimate. Each functional relaxes from the last one's structure, and stops once it's predicted to gain under 8 meV more (16 in r²SCAN, after its first step), so distances may be a few hundredths of an Å off its own minimum, or still the last one's. One k-point can split bonds that should be equal, by as much as 6% for a soft centre in a narrow gap, and so a splitting of that size doesn't show a real distortion. A guest's move off its site may be false too. Orbitals are Kohn–Sham ones at the supercell's one k-point, which misses the band edges, and count from that functional's own valence-band top with no correction for the cell's charge, so they aren't transition levels. The nearest atoms needn't all be bonded.", "host_band_edges_on_r²SCAN+rVV10's_structure_with_the_mean_potentials_aligned": {"r²SCAN+rVV10": {"valence_band_top_eV": 0.0, "conduction_band_bottom_eV": 0.81}, "HSE06": {"valence_band_top_eV": -0.21, "conduction_band_bottom_eV": 0.93}}, "host_static_permittivity_in_r²SCAN_principal_values": [13.2, 13.2, 13.2], "r²SCAN+rVV10": {"moments_and_shares": "within VASP's atomic spheres", "nearest_atoms_of_the_replaced_atom_Å": {"In": [2.56, 2.56, 2.56, 2.56]}, "by_charge": {"+2": {"nearest_atoms_Å": {"In": [3.03, 3.03, 3.03, 3.04]}, "guest_off_its_site_Å": 0.01, "largest_move_of_a_host_atom_Å": 0.48, "the_cell's_moment_μB": 0, "highest_filled_orbital": {"eV": -0.71, "percent_on_the_guest": 0}, "lowest_empty_orbital": {"eV": 1.85, "percent_on_the_guest": 3}}}}, "HSE06": {"moments_and_shares": "Hirshfeld's and Voronoi's, in our DFT code", "nearest_atoms_of_the_replaced_atom_Å": {"In": [2.56, 2.56, 2.56, 2.56]}, "by_charge": {"+2": {"no_atom_moved_in_this_functional": true, "nearest_atoms_Å": {"In": [3.03, 3.03, 3.03, 3.04]}, "guest_off_its_site_Å": 0.01, "largest_move_of_a_host_atom_Å": 0.48, "the_cell's_moment_μB": 0, "highest_filled_orbital": {"eV": -0.75, "percent_on_the_guest": 0}, "lowest_empty_orbital": {"eV": 2.26, "percent_on_the_guest": 3}}}}, "DD-RSH-CAM": {"moments_and_shares": "Hirshfeld's and Voronoi's, in our DFT code", "nearest_atoms_of_the_replaced_atom_Å": {"In": [2.56, 2.56, 2.56, 2.56]}, "by_charge": {"+2": {"nearest_atoms_Å": {"In": [3.0, 3.0, 3.01, 3.01]}, "guest_off_its_site_Å": 0.01, "largest_move_of_a_host_atom_Å": 0.46, "the_cell's_moment_μB": 0, "highest_filled_orbital": {"eV": -0.74, "percent_on_the_guest": 0}, "lowest_empty_orbital": {"eV": 2.31, "percent_on_the_guest": 3}}}}}, "structure": {"host": {"relaxed_in": "r²SCAN+rVV10", "relaxed_by": "our DFT code", "cell": {"a": 5.934}, "sites": [["In", "4e", 0.2539, 0.2539, 0.2539], ["As", "1a", 0, 0, 0], ["P", "3c", 0, 0.5, 0.5]], "starting_structure": "an ordered model of a disordered alloy, made by putting other elements into a structure from the Materials Project or the Crystallography Open Database and relaxing it with the learned potential PET-OMat"}, "defect_in_r²SCAN+rVV10": {"supercell_vectors_Å": [[-5.934, -5.934, 5.934], [-5.934, 5.934, 5.934], [-5.934, 0.0, -11.868]], "the_16_nearest_atoms_from_the_guest_by_charge_Å": {"+2": [["In", 1.79, -1.72, -1.73], ["In", -1.8, -1.72, 1.73], ["In", -1.79, 1.74, -1.72], ["In", 1.79, 1.74, 1.73], ["As", 0.04, -2.98, 3.0], ["As", -0.05, -2.99, -3.0], ["As", 0.03, 3.01, -3.0], ["P", 3.02, 0.04, -3.0], ["As", -0.03, 3.02, 3.01], ["P", 3.03, -3.0, 0.03], ["P", -3.02, -0.02, -3.01], ["P", -3.03, 0.04, 3.0], ["P", -3.04, -3.0, -0.03], ["P", 3.02, -0.02, 3.01], ["P", 3.02, 3.02, -0.03], ["P", -3.03, 3.02, 0.04]]}}}, "notes": {"on all the methods": ["Charges from +4 to 0 were calculated, in a supercell of 48 atoms whose images lie 10.3 Å apart. There, at one mean-value k-point, away from Γ, VASP relaxed 22 defect structures with PBEsol, and then, with r²SCAN+rVV10, the best at each charge that the defect held. A relaxation stops, often at its first step in the second functional, once it is predicted to gain under 4 meV more in the first or 8 meV in the second (16 after its first step), and that gain is counted. One that runs out of steps may have up to 50 meV left. The size correction (after Kumagai and Oba) uses a static permittivity of 13.2. Of the structures in PBEsol, 4 began from random distortions, at a charge of +2. Where PBEsol left other forms near the best there, the lowest few were relaxed in r²SCAN+rVV10 too. Last, three in PBEsol began from the best structure of a nearby charge. That stage found no clearly lower state that is counted.", "No run was made at a negative charge, since the search stops where PBEsol shows no level of the defect's own for more electrons, so such a state isn't ruled out.", "Only the nearest neighbours are listed, so longer bonds may be left out.", "Every value leaves out spin–orbit coupling, which in r²SCAN+rVV10 narrows the host's gap by 0.05 eV (6%).", "The host was relaxed with its symmetry kept. On a coarser k-mesh that both codes took, VASP's gap with the supercell's PAW files differs from our DFT code's in HSE06 by −0.004 eV (−0.3%), and in DD-RSH-CAM by −0.033 eV (−2.8%).", "DD-RSH-CAM's share of exact exchange comes from the electronic permittivity in r²SCAN, and wasn't made self-consistent. Fitted to the screening in the random-phase approximation on r²SCAN's bands, its inverse range is 1.20 Å⁻¹.", "The search can still miss a lower structure. In 91 settled defects of a random sample, twelve further random starting structures at each charge that they held lowered the least energy at some Fermi level by over 0.1 eV in 11, in r²SCAN's first supercell. The median of those falls was 0.4 eV (17% of the gap), and the largest 1.9 eV. Counting unstable charges too, 27 of 424 states fell by over 0.1 eV. This record's values include no such further random structures.", "To scale any error here, 0.1 eV is 8.7% of this crystal's gap in HSE06. The tests and other runs of ours that the methods' notes cite mostly used earlier builds of the programs."], "on r²SCAN+rVV10": ["Aligned by the mean electrostatic potential, HSE06's valence-band top lies 0.21 eV below r²SCAN+rVV10's, and its conduction-band bottom 0.12 eV above r²SCAN+rVV10's, whose gap is 0.81 eV with the supercell's settings. Unless it is said below, a deep level stays put while those edges move, so its depth changes by that edge's shift.", "With r²SCAN+rVV10, VASP also relaxed the states that are stable or nearly so in a larger supercell, of 96 atoms whose images lie 14.5 Å apart, and corrected them likewise. That changed their energies by −0.02 eV at +2. In that cell they and the perfect crystal were last relaxed with four k-points in place of one, which by itself changed their energies by up to 0.01 eV. The results include those changes, while the structures are the first cell's. Any other charge takes the change of the nearest one that was repeated. Counting from the valence-band top, the first cell alone gave (+2/+1) shallow, about 0.026 eV from the conduction-band bottom by a hydrogen-like model; (+1/0) shallow, under 0.01 eV from the conduction-band bottom by a hydrogen-like model.", "The level (+2/+1) is shallow: no deeper state of its electron was found by a search that began in PBEsol, and a hydrogen-like model with a calculated band mass of 0.083 free-electron masses binds it by roughly 0.026 eV. The level (+1/0) is shallow: no deeper state of its electron was found by a search that began in PBEsol, and a hydrogen-like model with a calculated band mass of 0.083 free-electron masses binds it by under 0.01 eV.", "At a charge of +2, it has 4 In at 3.03 Å, where P had 4 In at 2.56 Å.", "These energies put the crystal 4 meV per atom above its competing phases of other formulas, which is within the functional's error, so it is taken as level with them, which narrows the chemical potentials' range or fixes them.", "I₂ is taken as no richer than at 1000 K and 1 bar, and all else is at 0 K. With the Fermi level less than 0.14 eV above the valence-band top its energy is below zero, so it would form until it had pushed the Fermi level back.", "The supercell's shape and volume were held, and the strain around this I reaches its images, so the formation energies may be too high or too low.", "The chemical potentials rest on energies at 0 K in r²SCAN+rVV10, by our DFT code, of the elements, the host and any competing phases, each relaxed within its symmetry and searched for lower magnetic states in small cells. Those phases were picked from lists of known and predicted crystals by earlier calculations and learned potentials' estimates, so one may have been missed. Unmeasured cells that seem to be only the host with a little of the guest weren't counted."], "on HSE06": ["Our DFT code then relaxed the perfect cell and three of the defect's structures in HSE06, on the same lattice but without dispersion forces. The perfect cell's atoms hardly moved. The valence-band top and the gap of 1.15 eV are HSE06's by our DFT code for the crystal's own cell, whose atoms were relaxed likewise, but on a k-mesh and with its symmetry kept. That hardly changed the gap.", "At each structure's end our DFT code searched for a lower electronic state, with the net spin free. The atoms were held in that search, so it can miss a state that is lower only once they have moved. For the states that count it found none more than 0.03 eV lower.", "With r²SCAN+rVV10, VASP also relaxed the states that are stable or nearly so in a larger supercell, of 96 atoms whose images lie 14.5 Å apart, and corrected them likewise. That changed their energies by −0.02 eV at +2. In that cell they and the perfect crystal were last relaxed with four k-points in place of one, which by itself changed their energies by up to 0.01 eV. HSE06 wasn't run in that cell, and its energies at those charges are given the same changes. Any other charge takes the change of the nearest one that was repeated.", "As the Fermi level rises through the gap, the defect's charge goes from +2 to +1, then 0. (+2/+1) is shallow: no deeper state of its electron was found, and a hydrogen-like model with a calculated band mass of 0.083 free-electron masses binds it by roughly 0.026 eV. (+1/0) is shallow: no deeper state of its electron was found, and a hydrogen-like model with a calculated band mass of 0.083 free-electron masses binds it by under 0.01 eV. No negative state was found to be stable in the gap.", "Counting from the valence-band top, the study from r²SCAN+rVV10's energies, in the same gap, has (+2/+1) shallow, about 0.026 eV from the conduction-band bottom by a hydrogen-like model; (+1/0) shallow, under 0.01 eV from the conduction-band bottom by a hydrogen-like model.", "At a charge of +2, it has 4 In at 3.03 Å, where P had 4 In at 2.56 Å.", "The defect's own relaxation in HSE06 gained 0.00 eV at +2, 0.00 eV at +1 and 0.01 eV at 0.", "A shallow level's depth isn't the hybrid's own, since the model takes the mass and permittivity that the study in r²SCAN used."], "on DD-RSH-CAM": ["Our DFT code then relaxed the perfect cell and three of the defect's structures in DD-RSH-CAM, on the same lattice but without dispersion forces. The perfect cell's atoms hardly moved. The valence-band top and the gap of 1.18 eV are DD-RSH-CAM's by our DFT code for the crystal's own cell, whose atoms were relaxed likewise, but on a k-mesh and with its symmetry kept. That hardly changed the gap. DD-RSH-CAM's share of exact exchange falls from 100% at short range to 10% at long range, which is the inverse of the crystal's electronic permittivity, and is half way between at 0.4 Å.", "At each structure's end our DFT code searched for a lower electronic state, with the net spin free. The atoms were held in that search, so it can miss a state that is lower only once they have moved. For the states that count it found none more than 0.03 eV lower.", "With r²SCAN+rVV10, VASP also relaxed the states that are stable or nearly so in a larger supercell, of 96 atoms whose images lie 14.5 Å apart, and corrected them likewise. That changed their energies by −0.02 eV at +2. In that cell they and the perfect crystal were last relaxed with four k-points in place of one, which by itself changed their energies by up to 0.01 eV. DD-RSH-CAM wasn't run in that cell, and its energies at those charges are given the same changes. Any other charge takes the change of the nearest one that was repeated.", "As the Fermi level rises through the gap, the defect's charge goes from +2 to +1, then 0. (+2/+1) is shallow: no deeper state of its electron was found, and a hydrogen-like model with a calculated band mass of 0.083 free-electron masses binds it by roughly 0.026 eV. (+1/0) is shallow: no deeper state of its electron was found, and a hydrogen-like model with a calculated band mass of 0.083 free-electron masses binds it by under 0.01 eV. No negative state was found to be stable in the gap.", "Counting from the valence-band top, the study from r²SCAN+rVV10's energies, in HSE06's gap of 1.1 eV, has (+2/+1) shallow, about 0.026 eV from the conduction-band bottom by a hydrogen-like model; (+1/0) shallow, under 0.01 eV from the conduction-band bottom by a hydrogen-like model.", "At a charge of +2, it has 4 In at 3.01 Å, where P had 4 In at 2.56 Å.", "The defect's own relaxation in DD-RSH-CAM gained 0.00 eV at +2, 0.00 eV at +1 and 0.01 eV at 0.", "A shallow level's depth isn't the hybrid's own, since the model takes the mass and permittivity that the study in r²SCAN used."]}, "run_times": ["HSE06 single point, with a search for lower states, in our DFT code (48 atoms): 139 s on 8 vCPUs (AMD EPYC).", "HSE06 relaxation, with a search for lower states, in our DFT code, 4 runs (48 atoms): 65 to 524 s each on 8 vCPUs (AMD EPYC, Intel Xeon).", "HSE06 band edges of the host in our DFT code (8 atoms): 8 s on 16 vCPUs (AMD EPYC).", "HSE06 relaxation of the host's own cell in our DFT code (8 atoms): 31 s on 8 vCPUs (Intel Xeon).", "HSE06 band edges of the host in our DFT code (8 atoms): 15 s on 8 vCPUs (AMD EPYC).", "DD-RSH-CAM single point, with a search for lower states, in our DFT code (48 atoms): 132 s on 8 vCPUs (AMD EPYC).", "DD-RSH-CAM relaxation, with a search for lower states, in our DFT code, 4 runs (48 atoms): 64 to 705 s each on 8 vCPUs (AMD EPYC, Intel Xeon).", "DD-RSH-CAM band edges of the host in our DFT code (8 atoms): 11 s on 16 vCPUs (AMD EPYC).", "DD-RSH-CAM relaxation of the host's own cell in our DFT code (8 atoms): 18 s on 8 vCPUs (AMD EPYC).", "DD-RSH-CAM band edges of the host in our DFT code (8 atoms): 14 s on 8 vCPUs (AMD EPYC).", "HSE06 single point of a reference in our DFT code, 2 runs (4 atoms): 9 to 17 s each on 8 vCPUs (AMD EPYC).", "r²SCAN+rVV10 single point, with a search for lower states, in our DFT code, 2 runs (48 atoms): 34 to 36 s each on 8 vCPUs (AMD EPYC).", "r²SCAN+rVV10 single point of a reference in our DFT code, 2 runs (4 atoms): 6 to 7 s each on 8 vCPUs (Intel Xeon)."]}